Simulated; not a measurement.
{"material": "amorphous SiO₂/largely crystalline HfO₂ with an oxide layer of 50% B and 50% Y", "family": "dipole layers between amorphous silica and largely crystalline hafnia", "design": {"dopant": "B", "codopant": "Y", "share": 50}, "added_cations_1e14_per_cm2": {"B": 3.63, "Y": 3.63}, "method": "Learned potentials made this structure. NEP89 quenched the two films, and PET-MAD relaxed them, and then, with every mass set to 25 u, melted the middle of the stack at 5000 K, held it at 3200 K for 4.5 ps, cooled it to 1400 K in 9 ps and then to 100 K, and relaxed it. r²SCAN at 500 eV (PAW, Γ point, dipole correction) then relaxed it for up to 12 steps, towards 0.12 eV/Å. Atoms tagged 0 stayed where the potentials put them, and those tagged 2 moved as one body. The undoped stacks' and crystalline oxides' values were calculated beforehand in the DFT code, with the same PAW files. A threshold shift is the vacuum step of a blank, which is the same stack with a layer of HfO₂, less this stack's.", "check_against_measurements": "This method missed its check: for six elements, differences between mean shifts were 0.32 V off, where 0.25 was allowed and predicting no change gives 0.44. That supports a large change's direction, and not its size. The other quantities are unchecked. No measured shift was compared for B. Measured with Y alone, in other stacks: −0.14 V for 0.1 nm of its oxide, and −0.22 V for 0.7 nm (Zheng et al., IEEE Transactions on Electron Devices, 2022).", "limits": "There is no silicon channel, gate metal or fixed charge, and the layer was put at the interface by hand. The potentials have no explicit long-range electrostatics. PET-MAD's energies favour large dipoles more than r²SCAN's do, so it probably exaggerates differences between layers. The slab's free faces can set its gap. The melt's height is fixed by an assumed volume for each oxide, which the added thickness mostly repeats.", "note": "This is one small glass. Its step scatters from glass to glass by 0.6 to 1.2 V, depending on the layer, so only the mean of many is a prediction. A state's shares are as the DFT code divides it among the atoms, and another division would give other shares.", "zero_of_the_shifts": "The blank only adds HfO₂ to HfO₂, which should shift nothing, yet its vacuum step lies 0.26 ± 0.05 V from that of the stack with no layer, for an unknown cause. So the zero of these shifts is unsure by about that much, and those from the blank were mostly more negative than the measured ones. This layer's mean shift is negative from the blank and positive from the stack with no layer, so the calculation doesn't show which way it moves a threshold.", "threshold_shift_of_all_cells_V": {"mean": -0.194, "standard_error": 0.08, "cells": 128, "mean_from_the_stack_with_no_layer": 0.071}, "r2SCAN": {"vacuum_step_hafnia_less_silica_eV": -2.892, "slab_gap_eV": 3.038, "highest_filled_state_shares": {"O": 0.95, "Si": 0.04, "Hf": 0.0, "Y": 0.01, "B": 0.0}, "lowest_empty_state_shares": {"O": 0.41, "Si": 0.0, "Hf": 0.58, "Y": 0.0, "B": 0.0}, "threshold_shift_V": 1.474, "largest_force_left_eV_per_angstrom": 0.317, "dopants": {"B": {"effective_coordination_number": 3.21, "oxygen_bond_angstrom": 1.4, "share_of_its_oxygens_on_Si": 0.25, "share_of_its_oxygens_on_Hf": 0.58}, "Y": {"effective_coordination_number": 5.54, "oxygen_bond_angstrom": 2.28, "share_of_its_oxygens_on_Si": 0.45, "share_of_its_oxygens_on_Hf": 0.64}}, "Si_O_Si_bridges": 41, "oxygens_on_one_Si": 15, "O_O_bonds": 0}, "structure_from_the_learned_potentials": {"cell_angstrom": [10.5, 10.5, 29.0], "elements": "O O O O O O Si O O O O O Si Si O O Si O O Si O O Si Si O O O Si O Si Si O O O O O Si O O O Si O O Si Si Si O Si Si Si Si Si O O Si Si O O O O O Si O O Si O O O O O O O Hf O Hf Hf O Hf Hf Hf O Hf O O O O O O O Hf Hf O Hf Hf O O O O Hf O O O Hf O O O O Hf O O O O O Hf O O O Hf Hf Hf O Hf O O O Hf Hf O O O O O O O O O O Hf Hf O O O Hf O O Y O O O Y B O O Y B B O O O O Y B O O", "tags": "11011101000011110100001111110101011001101010001011111001111110011000000121112121222212212121211121221121211211122111211112222122112212222121112211111111111111111111", "positions_angstrom": [[8.522, 2.344, 11.602], [2.83, 0.282, 18.111], [5.738, 10.232, 6.27], [4.654, 5.008, 16.508], [1.247, 3.775, 13.384], [0.322, 10.121, 18.617], [6.43, 6.566, 7.498], [9.281, 4.766, 14.18], [1.25, 0.537, 7.383], [0.655, 1.933, 5.263], [3.642, 8.702, 6.708], [6.142, 5.999, 9.02], [5.978, 1.858, 13.052], [5.042, 6.667, 10.005], [10.044, 1.37, 9.065], [4.039, 10.367, 10.733], [0.728, 7.141, 7.899], [2.244, 1.712, 9.463], [9.621, 7.134, 5.352], [8.644, 1.46, 8.237], [10.139, 5.967, 7.657], [3.02, 0.403, 5.59], [2.796, 4.239, 13.483], [9.724, 8.862, 12.706], [6.052, 3.45, 13.266], [6.105, 1.542, 11.434], [8.626, 7.726, 12.595], [10.35, 3.585, 14.207], [0.461, 9.756, 5.157], [4.274, 8.906, 11.442], [0.999, 1.764, 8.42], [4.46, 5.504, 10.905], [2.16, 6.698, 7.247], [0.921, 7.306, 9.501], [6.449, 4.024, 10.894], [4.944, 6.432, 6.784], [1.363, 0.512, 5.767], [7.61, 2.344, 9.165], [0.377, 3.275, 15.78], [7.773, 0.113, 8.011], [3.095, 0.289, 9.477], [8.379, 9.39, 5.841], [2.647, 0.344, 15.278], [7.14, 9.61, 6.898], [4.124, 10.233, 6.648], [3.674, 7.267, 7.419], [5.18, 9.671, 15.45], [10.28, 2.947, 6.248], [1.518, 8.42, 10.508], [5.288, 4.511, 12.042], [1.7, 0.179, 19.276], [7.16, 2.589, 10.71], [9.822, 2.102, 13.815], [0.056, 8.493, 7.304], [9.87, 8.713, 5.851], [4.288, 0.472, 15.119], [0.445, 8.708, 11.674], [2.872, 8.054, 11.306], [3.802, 3.689, 12.373], [2.933, 5.819, 13.606], [7.325, 1.201, 13.73], [9.252, 5.818, 6.3], [8.962, 2.128, 6.786], [5.496, 8.021, 10.813], [8.724, 1.374, 12.892], [9.746, 4.379, 5.656], [3.961, 7.389, 9.014], [6.796, 8.162, 7.561], [7.65, 5.815, 6.706], [4.055, 0.388, 8.141], [0.745, 3.134, 7.563], [1.898, 9.679, 9.544], [5.242, 6.691, 22.312], [8.884, 6.885, 20.238], [4.916, 0.851, 18.385], [10.446, 3.095, 19.713], [5.242, 2.807, 23.786], [6.687, 8.597, 19.64], [3.492, 4.103, 23.416], [6.338, 8.484, 16.403], [1.742, 2.808, 23.788], [6.994, 9.354, 23.413], [10.492, 0.324, 22.027], [6.992, 2.854, 21.831], [5.966, 6.95, 15.249], [5.245, 8.06, 23.784], [5.242, 10.5, 23.838], [4.885, 7.822, 17.808], [3.49, 2.853, 21.831], [1.544, 5.902, 18.294], [3.492, 9.354, 23.413], [8.606, 9.326, 19.614], [6.99, 4.104, 23.416], [10.473, 8.357, 19.747], [3.014, 7.799, 15.328], [6.678, 10.018, 17.936], [3.492, 0.326, 22.024], [1.593, 4.273, 19.734], [8.74, 6.69, 22.314], [10.496, 8.104, 21.827], [1.967, 9.407, 20.226], [4.678, 1.16, 13.73], [10.493, 9.351, 23.414], [1.508, 1.55, 20.144], [3.494, 5.576, 22.026], [8.723, 4.272, 19.898], [5.406, 1.777, 20.161], [1.742, 6.69, 22.311], [4.863, 9.652, 19.673], [9.712, 9.891, 16.314], [3.294, 3.675, 15.033], [8.743, 8.059, 23.784], [8.742, 0.0, 23.843], [5.419, 5.874, 18.106], [5.565, 4.46, 19.686], [1.58, 6.9, 20.213], [10.493, 2.851, 21.834], [7.031, 3.092, 19.844], [8.752, 5.842, 18.564], [3.592, 3.842, 19.924], [10.276, 7.067, 18.09], [5.244, 1.44, 22.313], [3.494, 8.103, 21.829], [1.742, 5.249, 23.839], [5.242, 5.25, 23.84], [4.312, 7.177, 14.015], [1.742, 1.44, 22.315], [8.744, 2.809, 23.788], [5.743, 5.857, 12.96], [3.639, 2.672, 18.418], [8.739, 5.249, 23.842], [6.991, 5.576, 22.026], [2.299, 4.814, 16.791], [6.996, 8.104, 21.828], [1.742, 8.058, 23.782], [6.995, 0.328, 22.025], [1.743, 10.499, 23.841], [3.49, 8.032, 19.56], [10.491, 4.104, 23.417], [5.346, 7.071, 20.192], [3.536, 5.756, 18.986], [6.803, 2.244, 17.942], [8.744, 1.441, 22.316], [10.49, 5.576, 22.028], [7.214, 7.131, 18.112], [1.627, 9.028, 16.077], [8.722, 2.78, 16.762], [4.528, 8.883, 13.021], [10.286, 8.808, 14.332], [7.718, 6.271, 13.822], [7.556, 3.226, 17.284], [0.227, 2.186, 17.86], [10.22, 4.482, 17.839], [8.821, 0.455, 18.048], [9.325, 9.031, 15.349], [3.449, 4.61, 16.079], [7.284, 4.547, 17.587], [8.76, 1.739, 20.036], [4.587, 1.427, 16.427], [9.214, 10.387, 12.515], [2.343, 2.201, 16.592], [10.127, 3.237, 16.973], [8.168, 8.307, 15.412], [2.172, 7.848, 17.966]]}, "structure_after_r2SCAN": {"cell_angstrom": [10.5, 10.5, 29.0], "elements": "O O O O O O Si O O O O O Si Si O O Si O O Si O O Si Si O O O Si O Si Si O O O O O Si O O O Si O O Si Si Si O Si Si Si Si Si O O Si Si O O O O O Si O O Si O O O O O O O Hf O Hf Hf O Hf Hf Hf O Hf O O O O O O O Hf Hf O Hf Hf O O O O Hf O O O Hf O O O O Hf O O O O O Hf O O O Hf Hf Hf O Hf O O O Hf Hf O O O O O O O O O O Hf Hf O O O Hf O O Y O O O Y B O O Y B B O O O O Y B O O", "tags": "11011101000011110100001111110101011001101010001011111001111110011000000121112121222212212121211121221121211211122111211112222122112212222121112211111111111111111111", "positions_angstrom": [[8.927, 2.473, 11.607], [3.398, 0.511, 18.29], [5.738, 10.232, 6.27], [5.226, 5.322, 16.597], [1.842, 3.978, 13.568], [0.868, 10.39, 18.905], [6.43, 6.566, 7.498], [9.809, 4.753, 14.321], [1.25, 0.537, 7.383], [0.655, 1.933, 5.263], [3.642, 8.702, 6.708], [6.142, 5.999, 9.02], [6.54, 2.248, 13.28], [5.098, 6.762, 9.994], [10.051, 1.342, 9.056], [4.096, 10.481, 10.742], [0.728, 7.141, 7.899], [2.251, 1.745, 9.457], [9.621, 7.134, 5.352], [8.644, 1.46, 8.237], [10.139, 5.967, 7.657], [3.02, 0.403, 5.59], [3.384, 4.427, 13.709], [10.003, 8.974, 12.937], [6.689, 3.862, 13.432], [6.476, 1.828, 11.691], [8.963, 7.786, 13.13], [10.939, 3.638, 14.316], [0.461, 9.756, 5.157], [4.356, 9.014, 11.431], [0.999, 1.764, 8.42], [4.674, 5.608, 11.002], [2.16, 6.698, 7.247], [0.964, 7.345, 9.507], [6.866, 4.241, 10.99], [4.944, 6.432, 6.784], [1.363, 0.512, 5.767], [7.708, 2.384, 9.234], [0.942, 3.358, 15.902], [7.773, 0.113, 8.011], [3.117, 0.336, 9.484], [8.379, 9.39, 5.841], [3.294, 0.56, 15.441], [7.14, 9.61, 6.898], [4.124, 10.233, 6.648], [3.674, 7.267, 7.419], [5.763, 9.816, 15.408], [10.28, 2.947, 6.248], [1.586, 8.439, 10.535], [5.682, 4.772, 12.076], [2.288, 0.42, 19.474], [7.502, 2.751, 10.797], [10.469, 2.193, 13.733], [0.056, 8.493, 7.304], [9.87, 8.713, 5.851], [4.922, 0.684, 15.276], [0.55, 8.681, 11.757], [2.977, 8.127, 11.315], [4.371, 3.836, 12.6], [3.58, 5.993, 13.906], [7.908, 1.606, 13.915], [9.252, 5.818, 6.3], [8.962, 2.128, 6.786], [5.557, 8.15, 10.729], [9.216, 1.551, 12.93], [9.746, 4.379, 5.656], [3.961, 7.389, 9.014], [6.796, 8.162, 7.561], [7.65, 5.815, 6.706], [4.055, 0.388, 8.141], [0.745, 3.134, 7.563], [1.932, 9.721, 9.594], [5.858, 6.953, 22.479], [9.505, 7.111, 20.396], [5.515, 1.072, 18.587], [11.05, 3.329, 19.866], [5.858, 3.069, 23.952], [7.264, 8.826, 19.746], [4.108, 4.365, 23.582], [6.976, 8.777, 16.489], [2.358, 3.07, 23.954], [7.609, 9.616, 23.58], [11.108, 0.586, 22.194], [7.608, 3.116, 21.998], [6.751, 7.215, 15.306], [5.86, 8.322, 23.95], [5.858, 10.762, 24.004], [5.532, 8.088, 17.988], [4.106, 3.115, 21.997], [2.156, 6.121, 18.453], [4.108, 9.616, 23.58], [9.178, 9.527, 19.692], [7.606, 4.366, 23.582], [11.079, 8.583, 19.913], [3.675, 7.989, 15.539], [7.201, 10.279, 18.119], [4.108, 0.588, 22.19], [2.205, 4.51, 19.885], [9.356, 6.952, 22.48], [11.112, 8.366, 21.994], [2.583, 9.65, 20.417], [5.28, 1.544, 13.994], [11.108, 9.613, 23.581], [2.14, 1.805, 20.327], [4.109, 5.838, 22.193], [9.33, 4.516, 20.043], [5.986, 2.064, 20.349], [2.358, 6.952, 22.478], [5.439, 9.899, 19.883], [10.773, 10.441, 16.424], [3.884, 3.84, 15.245], [9.358, 8.321, 23.951], [9.358, 0.262, 24.009], [6.015, 6.116, 18.22], [6.193, 4.711, 19.811], [2.199, 7.138, 20.386], [11.109, 3.113, 22.0], [7.651, 3.33, 20.009], [9.358, 6.08, 18.701], [4.226, 4.069, 20.062], [10.89, 7.294, 18.256], [5.859, 1.702, 22.479], [4.109, 8.365, 21.995], [2.358, 5.511, 24.005], [5.858, 5.512, 24.007], [4.925, 7.454, 14.154], [2.358, 1.702, 22.482], [9.359, 3.071, 23.955], [6.118, 6.168, 12.908], [4.241, 2.929, 18.543], [9.354, 5.511, 24.008], [7.607, 5.838, 22.192], [2.879, 5.056, 16.936], [7.612, 8.366, 21.994], [2.358, 8.32, 23.949], [7.61, 0.59, 22.192], [2.359, 10.761, 24.007], [4.098, 8.28, 19.736], [11.107, 4.366, 23.584], [5.948, 7.31, 20.364], [4.152, 5.979, 19.116], [7.38, 2.489, 18.124], [9.36, 1.703, 22.483], [11.106, 5.838, 22.194], [7.832, 7.361, 18.235], [2.314, 9.261, 16.27], [9.324, 2.958, 16.974], [4.706, 9.044, 12.998], [10.757, 9.157, 14.464], [8.085, 5.981, 13.811], [8.152, 3.446, 17.454], [0.861, 2.416, 18.046], [10.816, 4.698, 17.949], [9.418, 0.642, 18.103], [10.061, 9.671, 15.556], [4.022, 4.854, 16.22], [7.894, 4.781, 17.692], [9.368, 1.976, 20.192], [5.247, 1.527, 16.64], [9.462, 10.483, 12.634], [2.918, 2.365, 16.758], [10.728, 3.416, 17.131], [8.782, 9.335, 15.918], [2.777, 8.096, 18.16]]}, "run_times": ["melt and quench of 2 cells with the learned potential PET-MAD, 64 runs (164 atoms): 2,114 to 5,485 s each on 4 vCPUs (AMD EPYC, Intel Xeon).", "r²SCAN relaxation, 128 runs (164 atoms): 118 to 1,173 s each on 16 vCPUs (AMD EPYC, Intel Xeon).", "HSE06 single point, 4 runs (164 atoms): 602 to 1,145 s each on 16 vCPUs (Intel Xeon)."]}